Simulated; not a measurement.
{"formula": "Tm5Si3C", "space_group": "P6_3/mcm", "property": "plasma frequency and Fermi velocity", "method": {"name": "r²SCAN", "program": "Our DFT code and BoltzTraP2 26.3.1", "known_error": "In our tests on 28 metals, its plasma frequencies missed the measured ones by 13% in the median and were mostly too high, most of all in the magnets Fe and FeSn, at 1.7 and 2.6 times the measured."}, "notes": ["BoltzTraP2 interpolated the bands from 330 irreducible k-points. The sums over the Fermi surface are at 300 K, without spin–orbit coupling. The plasma frequency is Drude's, unscreened. All electrons are taken to have one mean free path λ, which isn't calculated. Correlations that make electrons heavier are left out.", "The remaining notes are on the crystal's structure and ground state.", "Tm is calculated as trivalent, with its 4f electrons held in the core, so their moment and levels are left out. Its PAW file is pslibrary's, regenerated with an added f projector that was set by agreement with VASP."], "values": {"plasma_frequency_eV": 2.07, "rms_fermi_velocity_1e5_m_per_s": 2.25, "resistivity_times_mean_free_path_1e-16_ohm_m2": 28.8, "lowest_plasma_frequency_eV": 1.34, "highest_plasma_frequency_eV": 3.04, "resistivity_times_mean_free_path_along_best_axis_1e-16_ohm_m2": 15.1, "resistivity_times_mean_free_path_along_worst_axis_1e-16_ohm_m2": 52.3}, "structure": {"cell": {"a": 8.28, "c": 6.314}, "sites": [["Tm", "4d", "1/3", "2/3", 0], ["Tm", "6g", 0.2212, 0, 0.25], ["Si", "6g", 0.5891, 0, 0.25], ["C", "2b", 0, 0, 0]], "relaxed_in": "r²SCAN", "starting_structure": "a calculated one from the Materials Project"}, "ground_state": {"method": "r²SCAN", "program": "our DFT code", "energy_above_hull_meV_per_atom": 33, "magnetic_order_without_4f_moments": "none"}, "notes_on_the_results": {"notes": ["The plasma frequency is 1.34 eV in the ab plane and 3.04 along c, with a root mean square of 2.07. On their own k-mesh, these sums have 0.67 states per eV and atom at the Fermi level.", "The resistivity times λ is 52.3 × 10⁻¹⁶ Ω m² in the ab plane and 15.1 along c, with a harmonic mean of 28.8."]}, "run_times": {"this_property": ["Our DFT code, r²SCAN single point with band energies, 7 runs (18 atoms, 175 k-points): from 10 s (bands at 35 k-points) to 28 s (bands at 320 k-points) on 16 vCPUs (AMD EPYC), summing to 2.3 min.", "BoltzTraP2, band interpolation and Boltzmann transport, 4 runs (18 atoms): from 3 s (9 bands, 35 irreducible k-points) to 3 s (9 bands, 330 irreducible k-points) on 4 vCPUs (AMD EPYC), summing to 12 s.", "Together these used 38 vCPU-minutes."]}}